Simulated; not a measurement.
{"formula": "Mg5CdS6", "space_group": "C2/m", "property": "quasiparticle band gap", "method": {"name": "G₀W₀ from r²SCAN, without phonons or spin–orbit coupling, but for the values that name the coupling", "program": "dft", "known_error": "In our tests on 44 semiconductors without heavy atoms, none an oxide, G₀W₀ from r²SCAN missed the measured band gap by 0.15 eV on average, and was more often too wide."}, "notes": ["For the gap with spin–orbit coupling, each band edge is moved as the coupling moves it in r²SCAN.", "Excitons absorb light below this gap: by some tens of meV in a covalent semiconductor, by up to several tenths of an eV in an oxide, and by 1 to 4 eV where molecular ions or separate groups, such as NO₂⁻ or VO₄³⁻, hold them.", "The DFT code gives the quasiparticle levels, and our own scripts extrapolate them in plane waves and k-points and interpolate them onto a denser mesh of k-points.", "Coordinates of k are in the reciprocal axes of the conventional cell."], "structure": {"cell": {"a": 6.436, "b": 11.143, "c": 6.434, "beta": 109.52}, "sites": [["Mg", "2a", 0, 0, 0], ["Mg", "4g", 0, 0.3349, 0], ["Mg", "4h", 0, 0.1674, 0.5], ["Cd", "2d", 0, 0.5, 0.5], ["S", "4i", 0.244, 0, 0.7561], ["S", "8j", 0.2448, 0.1704, 0.2466]], "relaxed_in": "r²SCAN", "starting_structure": "a calculated one from the Alexandria database"}, "values": {"band_gap_eV": 3.74, "gap_type": "indirect, but nearly direct", "valence_top_at": "zone-boundary point k = (0, 1, 0)", "conduction_bottom_at": "zone-boundary point k = (0.5, 0.5, −0.5)", "least_direct_gap_eV": 3.77, "least_direct_gap_at": "zone-boundary point k = (0, 1, 0)", "numerical_error_eV": 0.06, "quasiparticle_weight_at_valence_top": 0.78, "quasiparticle_weight_at_conduction_bottom": 0.81, "gap_between_the_same_states_in_r²SCAN_eV": 2.64, "gap_between_the_same_states_with_bare_exchange_eV": 9.2, "band_gap_with_spin_orbit_eV": 3.74, "least_direct_gap_with_spin_orbit_eV": 3.77}, "ground_state": {"method": "r²SCAN", "program": "dft", "energy_above_hull_meV_per_atom": 26, "band_gap_eV": 2.65, "magnetic_order": "none"}, "notes_on_the_results": {"notes": ["Other k-points, in another valley or along a flat band, lie so near an edge in energy that whether the gap is direct is too close to tell. Taken at face value, the conduction band is 0.03 eV higher at the zone-boundary point k = (0, 1, 0) than at the zone-boundary point k = (0.5, 0.5, −0.5).", "On 27 k-points, with the screening and the empty bands cut off at 100 eV, G₀W₀'s gap is an unconverged 3.51 eV. Extrapolating the mesh, from 8 and 27 points, changes that by +0.02 eV. Extrapolating the basis, by runs with harder PAW files and cutoffs of up to 260 eV on a coarser mesh, and by a remainder that is fitted to higher cutoffs in small cells, changes it by +0.21 eV. The numerical error is about ±0.06 eV, mostly from the basis.", "Spin–orbit coupling changes r²SCAN's gap by under 0.02 eV."]}, "run_times": {"this_property": ["G₀W₀@r²SCAN quasiparticle energies with their ground state, 4 runs (12 atoms): from 11 s (3 k-points, 547 bands, 100 eV screening cutoff) to 24 s (3 k-points, 1,099 bands, 165 eV screening cutoff) on 4 vCPUs (AMD EPYC), summing to 69 s.", "G₀W₀@r²SCAN quasiparticle energies with their ground state, 2 runs (12 atoms): 15 s (3×3×3 k-mesh, 547 bands, 100 eV screening cutoff) and 21 s (3 k-points, 2,123 bands, 260 eV screening cutoff) on 16 vCPUs (AMD EPYC).", "r²SCAN single point with band energies (12 atoms, 36 k-points, bands at 11 k-points): 8 s on 4 vCPUs (AMD EPYC).", "r²SCAN+SOC single point with band energies (12 atoms, 36 k-points, with a search for the band edges over many further k-points): 15 s on 16 vCPUs (AMD EPYC).", "Together these used 19 vCPU-minutes."]}}